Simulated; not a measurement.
{"formula": "Ti10GeBi6", "space_group": "P-31m", "property": "magnetocrystalline anisotropy and orbital moments", "method": {"name": "r²SCAN with spin–orbit coupling, in the projected form, by second variation, summed by tetrahedra", "program": "dft", "known_error": "On 20 ferromagnetic metals in our tests, given their measured structures and orders, it had the measured easy direction for 16 and the anisotropy constant within a factor of two for 10, but another order can reverse its sign. r²SCAN has no unique form for spins that can tilt. On 60 random magnets with small cells, in the DFT code but with smearing, older PAW data and coarser k-meshes, the spin–orbit part in its multicollinear form, which we trust less, differed from the projected form's by a median of 21%, and had the other sign for 6. In the projected form, second variation came within 10% of self-consistent runs for 56 of the 58 of those that had both."}, "notes": ["With so heavy an element, second variation can be a third off a self-consistent result.", "The anisotropy is for 0 K, and includes the dipolar energy. We haven't tested the orbital moments against measurements."], "caution": "The crystal's structure or ground state is in some doubt; see the notes after the results.", "values": {"anisotropy_constant_MJ_per_m3": -0.15, "anisotropy_energy_meV_per_magnetic_atom": -0.076, "easy_plane_at_right_angles_to": "c", "direction_is_clear_of_the_k_point_error": true, "orbital_moments_μB": {"spins along c": {"Ti1": -0.016, "Ti2": -0.012, "Ti3": -0.006}, "spins along [1 −1 0]": {"Ti1": -0.008, "Ti2": -0.007, "Ti3": -0.004}}}, "structure": {"cell": {"a": 8.296, "c": 5.609}, "sites": [["Ti", "2c", "1/3", "2/3", 0], ["Ti", "2d", "1/3", "2/3", 0.5], ["Ti", "6k", 0.2531, 0, 0.2658], ["Ge", "1a", 0, 0, 0], ["Bi", "6k", 0.388, 0, 0.7513]], "relaxed_in": "r²SCAN", "starting_structure": "a calculated one from the Alexandria database"}, "ground_state": {"method": "r²SCAN", "program": "dft", "energy_above_hull_meV_per_atom": 69, "magnetic_order": "ferrimagnetic", "kind_of_order_is_decided_in_this_method": false}, "notes_on_the_results": {"notes": ["In the calculated order, spins are opposed in all of the Ti1–Ti2 pairs at 2.80 Å. An element's sites are numbered as they come in the structure. The real crystal's pattern can be another.", "Spin–orbit coupling is added to the collinear state by second variation. In r²SCAN the spin moments within atomic spheres are Ti1 −0.31, Ti2 0.29, Ti3 0.08 μB.", "The spins lie in the plane at right angles to c. Along c they cost 0.076 meV per magnetic atom more, so K = −0.146 MJ/m³, to within about 0.043 from the k-points and how they are summed.", "In meV per magnetic atom, the energy along [1 −1 0] less that along c is made of −0.0356 from spin–orbit coupling in second variation with smearing, −0.0399 from removing the smearing and −0.0009 from the dipolar fields between the atoms (without a sample's shape). Half the change in each element's spin–orbit energy is Ti −0.0204, Ge −0.0017, Bi −0.0207. That splits what two elements cause together equally between them, and would add up to the first part if second order were exact. The shares leave out what removing the smearing adds, so they are at best a rough guide to which element causes the anisotropy.", "Orbital moments are means over a site's atoms, projected on orthogonalised (Löwdin) atomic orbitals, in second variation, and positive where parallel to the atom's spin.", "The dipolar part is summed over the spin density of the run without spin–orbit coupling. It leaves out each atom's field on itself, taking an atom to be all the points that lie nearest to it.", "In its projected form, r²SCAN sees the spin density only along the direction that is being tested, so a tilt of the spins away from that direction has no exchange field.", "The finest k-mesh has 1,400 points. The directions' energies are summed on it by tetrahedra, which have no smearing but converge more slowly with the k-mesh. The density, the spin and orbital moments and the elements' shares have a Gaussian smearing of 0.1 eV. The PAW data and the cutoff, of 396 eV, are the defaults of the DFT code.", "The remaining notes are on the crystal's structure and ground state.", "The magnetic order is undecided, since the lowest states are too close to rank with confidence. DFT often gives a metal weak moments that the real one lacks, so this one's may not be real."]}, "run_times": {"this_property": ["r²SCAN single point (17 atoms, 175 k-points, spin-polarised): 38 s on 8 vCPUs (Intel Xeon).", "NumPy and SciPy, dipolar sum over the spin density: 8 s on 8 vCPUs (Intel Xeon).", "r²SCAN single point with force-theorem magnetic anisotropy, continued from the converged state (17 atoms, 175 k-points, 1,400-point k-mesh for the non-self-consistent bands, spin-polarised): 3.5 min on 8 vCPUs (Intel Xeon).", "Together these used 34 vCPU-minutes."]}}